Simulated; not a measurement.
{"formula": "SrAu2Zn6", "space_group": "P4/mmm", "property": "plasma frequency and Fermi velocity", "method": {"name": "r²SCAN", "program": "The DFT code and BoltzTraP2 26.3.1", "known_error": "In our tests on 28 metals, its plasma frequencies missed the measured ones by 13% in the median and were mostly too high, most of all in the magnets Fe and FeSn, at 1.7 and 2.6 times the measured."}, "notes": ["BoltzTraP2 interpolated the bands from 312 irreducible k-points. The sums over the Fermi surface are at 300 K, without spin–orbit coupling. The plasma frequency is Drude's, unscreened. All electrons are taken to have one mean free path λ, which isn't calculated. Correlations that make electrons heavier are left out."], "structure": {"cell": {"a": 4.203, "c": 9.19}, "sites": [["Sr", "1a", 0, 0, 0], ["Au", "2h", 0.5, 0.5, 0.1512], ["Zn", "1b", 0, 0, 0.5], ["Zn", "1d", 0.5, 0.5, 0.5], ["Zn", "4i", 0, 0.5, 0.3209]], "relaxed_in": "r²SCAN", "starting_structure": "a calculated one from the Alexandria database"}, "values": {"plasma_frequency_eV": 6.93, "rms_fermi_velocity_1e5_m_per_s": 11.1, "resistivity_times_mean_free_path_1e-16_ohm_m2": 11.9, "lowest_plasma_frequency_eV": 5.33, "highest_plasma_frequency_eV": 7.6, "resistivity_times_mean_free_path_along_best_axis_1e-16_ohm_m2": 9.8, "resistivity_times_mean_free_path_along_worst_axis_1e-16_ohm_m2": 20.8}, "ground_state": {"method": "r²SCAN", "program": "dft", "energy_above_hull_meV_per_atom": 72, "magnetic_order": "none"}, "notes_on_the_results": {"notes": ["The plasma frequency is 7.60 eV in the ab plane and 5.33 along c, with a root mean square of 6.93. On their own k-mesh, these sums have 0.27 states per eV and atom at the Fermi level.", "The resistivity times λ is 9.80 × 10⁻¹⁶ Ω m² in the ab plane and 20.8 along c, with a harmonic mean of 11.9."]}, "run_times": {"this_property": ["r²SCAN single point with band energies, 2 runs (9 atoms, 294 k-points): 17 s (bands at 56 k-points) and 25 s (bands at 126 k-points) on 4 vCPUs (AMD EPYC).", "r²SCAN single point with band energies, 3 runs (9 atoms, 294 k-points): from 11 s (bands at 312 k-points) to 14 s (bands at 320 k-points) on 16 vCPUs (AMD EPYC), summing to 38 s.", "BoltzTraP2, band interpolation and Boltzmann transport, 3 runs (9 atoms): from 10 s (6 bands, 56 irreducible k-points) to 11 s (7 bands, 126 irreducible k-points) on 4 vCPUs (AMD EPYC), summing to 31 s.", "Together these used 15 vCPU-minutes."]}}